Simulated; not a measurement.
{"formula": "GdNi3", "space_group": "R-3m", "property": "orbital make-up of the electronic states", "method": {"name": "r²SCAN, with Löwdin's projections of the states", "program": "our DFT code", "known_error": "In our tests on 61 crystals, our DFT code and VASP agreed within 0.05 eV on a centre and 1 point on a share nine times in ten, but another choice of orbitals often changes a share by 10 to 60% of itself, and typically moves a centre by 0.1 eV, or by 0.3 for an early metal's d and 0.7 for a metal's p."}, "notes": ["Our DFT code projects the states on free atoms' orbitals, made orthogonal by Löwdin's method, and our own script averages over energy, so counts and shares are approximate.", "A shell's centre is the mean energy of the middle 80% of its filled states, over all its element's atoms, and its marks are the means around their 10% and 90% points. Its count includes its share of the bonds, so a formally empty shell has one too.", "r²SCAN puts Gd's filled 4f states about 3 eV too high, and its empty ones too low.", "Energies are from the Fermi level, and states are counted down to −12 eV, or −17 for Gd 5d. A shell may have gaps between its marks, so its centre is a mean and needn't be a level. Weight in a distant band can pull a mark far out, and the centre too.", "Densities of states are of both spins, and are converged to about 5%, except beside narrow peaks and in dips. Those at the Fermi level are averaged over about 0.1 eV, so beside a steep edge they take in its tail.", "The rest of the states lies in shells that aren't named, such as most elements' outer s, or in no orbital, as between the atoms. Most metals' empty p shells aren't projected on, so their neighbours' counts and shares take in part of that weight.", "The d shell of Gd is wide enough to take in part of the neighbours' states, so its weight in the filled states and at the Fermi level can be too high.", "These states are calculated without spin–orbit coupling, which would split Gd 4f.", "The remaining notes are on the crystal's structure and ground state.", "r²SCAN can give a metal moments that are too large, or that the real one lacks, and can choose the wrong order."], "structure": {"cell": {"a": 4.949, "c": 24.212}, "sites": [["Gd", "3a", 0, 0, 0], ["Gd", "6c", 0, 0, 0.1384], ["Ni", "3b", 0, 0, 0.5], ["Ni", "6c", 0, 0, 0.3331], ["Ni", "18h", 0.1663, 0.8337, 0.2524]], "relaxed_in": "r²SCAN", "starting_structure": "a measured one from the Crystallography Open Database"}, "values": {"filled_shells": {"Gd 5d": {"electrons_per_atom": 2.4, "centre_eV": -2.77, "lower_mark_eV": -4.9, "upper_mark_eV": -0.8}, "Gd 4f": {"electrons_per_atom": 7.1, "centre_eV": -4.91, "lower_mark_eV": -5.0, "upper_mark_eV": -4.8}, "Ni 3d": {"electrons_per_atom": 8.8, "centre_eV": -2.01, "lower_mark_eV": -3.5, "upper_mark_eV": -0.7}}, "states_at_the_fermi_level_per_eV_per_atom": 0.73, "mean_states_per_eV_per_atom_in_ranges_from_the_fermi_level": {"−1.5 to 0 eV": 1.72, "−0.3 to 0 eV": 0.7, "0 to 0.3 eV": 0.81, "0 to 1.5 eV": 0.68}, "shares_at_the_fermi_level_percent": {"Ni 3d": 68, "Gd 5d": 14, "Gd 4f": 1, "the rest": 18}, "states_at_the_fermi_level_per_eV_per_atom_of_its_element": {"Gd 5d": 0.4, "Gd 4f": 0.021, "Ni 3d": 0.65}}, "ground_state": {"method": "r²SCAN", "program": "our DFT code", "energy_above_hull_meV_per_atom": 0, "magnetic_order": "ferrimagnetic"}, "notes_on_the_results": {"notes": ["Within 1.5 eV of the Fermi level the density of states, per eV and atom and averaged over about 0.1 eV, is highest (2.76) at −1.10 eV. Within 1.5 eV of the Fermi level it is lowest (0.42) at +0.35 eV."]}, "run_times": {"this_property": ["Our DFT code, r²SCAN single point with density of states (12 atoms, 9×9×9 k-mesh, 16×16×16 k-mesh for the density of states, spin-polarised): 2.5 min on 16 vCPUs (AMD EPYC)."]}}